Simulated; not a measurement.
{"formula": "Na3Mn2PuO6", "space_group": "C2/m", "property": "refractive index and optical absorption", "method": {"name": "r²SCAN+U by independent particles, moved to HSE06's gap, without excitons, local fields, phonons or spin–orbit coupling", "program": "dft", "known_error": "We have no test on magnets, and in our tests on 54 other crystals with direct gaps over 1.2 eV, it missed the refractive index measured below the gap by 3% on average."}, "notes": ["Spin–orbit coupling, which is left out, splits a partly filled f shell, and may change the gap and this spectrum markedly.", "The onsets share the error of HSE06's gap. We have no test on such magnets, and in our tests on four magnetic dioxides of actinides HSE06 missed the measured gap by 0.3 eV on average.", "The remaining notes are on the crystal's structure and ground state.", "A partly filled 5f shell has several states in r²SCAN, and a calculation can end in one that is up to 0.1 eV per atom above the lowest, with another gap and another ranking of the magnetic orders.", "r²SCAN puts the filled 5f levels of plutonium too high and the empty ones too low, so the real gap may be much wider than r²SCAN's, as it was by 1.5 to 2 eV in our tests of three dioxides.", "r²SCAN+U can choose the wrong magnetic order, or give one to a crystal that really has none."], "caution": "Some of these results are doubtful; see the notes after them.", "values": {"refractive_index_at_long_wavelengths": 2.02, "electronic_permittivity": 4.08, "refractive_index_at_589_nm": 1.8, "refractive_index_at_589_nm_by_polarisation": {"at 28° from a": 1.69, "nearly perpendicular to the ab plane": 1.92, "at 29° from b": 2.13}, "birefringence_at_long_wavelengths": 0.249, "birefringence_at_589_nm": 0.444, "abbe_number": null, "onset_of_direct_absorption_at_1_per_μm_eV": 1.95, "onset_above_band_gap_eV": 0.02, "onset_of_direct_absorption_at_10_per_μm_eV": 1.98, "direct_absorption_at_589_nm_per_μm": 11, "efficiency_of_an_ideal_solar_cell_0.5_μm_thick_by_direct_absorption_percent": 19.7}, "structure": {"cell": {"a": 5.585, "b": 9.678, "c": 5.757, "beta": 108.6}, "sites": [["Na", "2a", 0, 0, 0], ["Na", "4g", 0, 0.3248, 0], ["Mn", "4h", 0, 0.1662, 0.5], ["Pu", "2d", 0, 0.5, 0.5], ["O", "4i", 0.249, 0, 0.7155], ["O", "8j", 0.234, 0.338, 0.7156]], "relaxed_in": "r²SCAN+U (U = 1.7 eV on Mn)", "starting_structure": "a calculated one from the Alexandria database"}, "ground_state": {"method": "r²SCAN+U", "program": "dft", "energy_above_hull_meV_per_atom": 29, "magnetic_order": "antiferromagnetic"}, "notes_on_the_results": {"notes": ["Every transition is moved up by 1.15 eV, which makes the least direct gap 1.95 eV, as in HSE06. The band gap in HSE06 is 1.92 eV, and without phonons nothing is absorbed between the two.", "The transition across r²SCAN+U's least direct gap is weak: its Kane energy 2|p|²/m is 0.03 eV, as a mean over polarisations. No transition at that point up to 3.0 eV higher has a mean Kane energy of 1 eV. But absorption is strong just above that gap, so the transition across the least direct gap doesn't describe the edge.", "Some polarisation reaches 1 per μm at 1.95 eV, and at 2.65 eV all of them do, a spread of 0.70 eV. The first polarisation lies at 31° from a and the last at 30° from c, 76° apart. In between, the strongest absorption falls back to 0.08 per μm, at 2.46 eV.", "Up to 9 eV, the mean ε₂, smoothed by 0.1 eV, has 7 peaks, of which the lowest in energy and the most prominent are 1.7 at 2.0 eV, 0.99 at 2.9 eV, 1.7 at 4.8 eV and 3.5 at 6.0 eV.", "Light of 589 nm lies above the direct gap, so the index there is the real part of a complex one, which we haven't tested and which can change fast with the wavelength. The mean index doesn't rise from 656 nm to 486, where it is 2.34 and 2.10, so it has no Abbe number.", "Sunlight (AM1.5G) offers 16.4 mA/cm² above the band gap of 1.92 eV, of which a film 500 nm thick on a mirror, with no reflection at its front, absorbs 13.2. With only the radiative loss of a perfect absorber with that gap, a film's efficiency would be 19.7%. That is as uncertain as the absorption near the edge.", "The shift exceeds the gap that it corrects, so the strength of the absorption near the edge is uncertain. Where that absorption is strong, the index is uncertain too, even at long wavelengths. In a magnet one shift for all transitions is crude, and those within an ion's own shell, which colour many such crystals, are missing. Its magnetic order, with its orbitals, has less symmetry than the given structure, and so adds to any difference between polarisations. Domains, or warmth, would average that part out. With Pu, spin–orbit coupling could lower the edge by anything from almost nothing to about 1.2 eV, and no value from this spectrum is corrected for that. If p, d or f levels of Pu form a band edge, spin–orbit coupling mixes them, which can brighten a weak or forbidden transition, though not one that parity forbids, and can shrink the spread between polarisations. r²SCAN+U misplaces the f levels of Pu, so the transitions from or to them are unreliable.", "The remaining notes are on the crystal's structure and ground state.", "The ground state's moments on plutonium are the spins alone, without the orbital moments that spin–orbit coupling brings. The real moments on plutonium, and their order, may be quite different, or they may vanish."]}, "run_times": {"this_property": ["HSE06 single point with band energies, 2 runs (24 atoms, 32 k-points, bands at 9 k-points, spin-polarised): 34 to 43 min each on 16 vCPUs (Intel Xeon).", "PBEsol+U single point, 2 runs (24 atoms, 12 k-points, spin-polarised): 31 to 67 s each on 4 vCPUs (Intel Xeon).", "PBEsol+U search for the lowest filling of the orbitals (24 atoms, 12 k-points, spin-polarised, light settings): 5.9 min on 4 vCPUs (Intel Xeon).", "r²SCAN+U single point with independent-particle optics (24 atoms, 144 k-points, 111 empty bands, k·p interpolation between the k-points, spin-polarised): 26 min on 32 vCPUs (Intel Xeon).", "r²SCAN+U single point with independent-particle optics (24 atoms, 144 k-points, 1 k-point for the optics, 75 empty bands, spin-polarised): 8.4 min on 16 vCPUs (Intel Xeon).", "Together these used 37 vCPU-hours."]}}